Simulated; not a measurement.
{"material": "amorphous Hf₀.₆Si₀.₄O₂ on monolayer WSe₂", "family": "amorphous insulators on monolayer channels", "design": {"channel": "WSe2", "host": "Hf", "guest": "Si", "share": 0.4, "nitrogen": 0}, "what": "one periodic stack of amorphous Hf₀.₆Si₀.₄O₂ and monolayer WSe₂, with two interfaces", "formula": "Hf25W12H8O88Se24Si17", "method": "A stack is periodic, with one perfect trigonal prismatic sheet of 12 formula units between the two faces of a film of the insulator. The film was melted and quenched alone by the learned potential PET-MAD, with every mass set to 25 u, and four hydrogens on each face, which extra anions balance (two H₂O in an oxide). Restraints kept it within 21 Å, the anions apart, and each hydrogen on an anion near its face. That potential, with D3's dispersion, laid the sheet on the film and set the stack's height. Then r²SCAN+rVV10 relaxed its atoms for up to about eight steps at Γ, and r²SCAN at one other k-point lined up the sheet and the film's middle by the potentials at their atoms. The insulator's edges are medians over 6 cells of the glass alone, which PET-MAD quenched and r²SCAN relaxed. They are from PBE0 with 1/ε∞ of exact exchange, in one snapshot of PET-MAD's zero-point and 300 K vibrations. The sheet is cut from the 2H crystal, as r²SCAN+rVV10 relaxes that. Its edges are the free sheet's in HSE06, each moved as spin–orbit coupling moves r²SCAN's. The code is our DFT code, but for the crystal, the spin–orbit shifts and the glass's ε∞, which are VASP's.", "check_against_measurements": {"summary": "This method failed its check, against 20 barriers for holes by photoemission on MoS₂ and WS₂ of one or more layers. A change of insulator was 1.31 eV off (root mean square), where 0.5 was allowed and predicting no change gives 1.28. The values were 1.0 eV off, and the worst, one each of TiO₂ and ZnO, 2.5 eV. Three changes of channel on silica were 0.95 eV off, against 0.57. Six conduction edges by internal photoemission were from 0.4 eV too low to 1.4 eV too high. These figures are from before hydrogen was tethered to the anions in the melt. The channel's gap, which the barrier for electrons subtracts, is unchecked, as are the density, the permittivity and the bonds.", "properties": {}}, "caveats": ["The barriers rest on the dipoles of the film's faces, which the potential and the assumed amount of hydrogen set, and the standard errors leave that out. The potential feels no long-range field, and nothing keeps a film unpolarised. So a stack's barriers are for the film's middle, between faces whose own can differ by 2 eV. An insulator that is grown on a sheet may meet it quite differently, and its screening of the sheet's gap isn't included.", "A stack has a gap if r²SCAN gives it over 0.3 eV at its one k-point. The others are averaged in, and the mean is unsound if they are the majority.", "By our own rule, a cell is partly crystallised if its cations' strongest Bragg peak is over half a perfect crystal's. Glassy ones have 0.15 to 0.4 of it, and some lie between.", "The hybrid's gaps of these glasses can miss those of real films by about 2 eV either way. Silica's is 9.9 eV against a measured 8.9 (Afanas'ev and Stesmans, 2000).", "The quick quench leaves defects in some films, such as molecules of water, or silicon with under four anions."], "this_stack": {"electron_barrier_ev": 1.37, "hole_barrier_ev": 4.238, "r2scan_gap_at_one_k_point_ev": 2.133}, "mean_of_all_stacks": {"electron_barrier_ev": 1.664, "hole_barrier_ev": 3.944, "percent_with_a_gap": 100.0}, "partly_crystallised": false, "strongest_bragg_peak_of_the_cations": 0.217, "closest_pair_across_without_hydrogen": {"atoms": "Se–O", "angstrom": 2.98}, "hydrogens_on_no_anion": 0, "oxygens_with_two_or_more_hydrogens": 0, "silicons_with_under_four_anions": 0, "quench_ps": 14.7, "structure_from_learned_potential": {"lattice_angstrom": [[11.424, 0.0, 0.0], [-5.712, 9.894, 0.0], [0.0, 0.0, 27.67]], "sites_fractional": [["W", 0.1689, 0.6683, 0.0558], ["Se", 0.8348, 0.3345, 0.9965], ["Se", 0.836, 0.3352, 0.1164], ["W", 0.3353, 0.0011, 0.0564], ["Se", 0.0009, 0.6669, 0.9959], ["Se", 0.0024, 0.6683, 0.1161], ["W", 0.1694, 0.1677, 0.0556], ["Se", 0.8351, 0.8341, 0.9959], ["Se", 0.8361, 0.8352, 0.1162], ["W", 0.3354, 0.5011, 0.0557], ["Se", 0.0011, 0.1679, 0.9962], ["Se", 0.0015, 0.1671, 0.1148], ["W", 0.5017, 0.8346, 0.0561], ["Se", 0.1683, 0.501, 0.9956], ["Se", 0.1696, 0.5016, 0.1153], ["W", 0.5011, 0.3344, 0.0566], ["Se", 0.1694, 0.0009, 0.9959], ["Se", 0.1684, 0.0016, 0.1161], ["W", 0.6684, 0.6691, 0.0567], ["Se", 0.3357, 0.3341, 0.9956], ["Se", 0.3342, 0.3346, 0.1161], ["W", 0.8337, 0.9997, 0.0559], ["Se", 0.5026, 0.6685, 0.9959], ["Se", 0.5007, 0.6677, 0.1163], ["W", 0.6686, 0.1677, 0.0566], ["Se", 0.3356, 0.8353, 0.9959], ["Se", 0.3349, 0.8341, 0.1163], ["W", 0.8353, 0.5015, 0.0564], ["Se", 0.5027, 0.1684, 0.9969], ["Se", 0.5017, 0.1679, 0.1167], ["W", 0.0023, 0.8347, 0.0559], ["Se", 0.6678, 0.5022, 0.9975], ["Se", 0.6684, 0.5017, 0.1166], ["W", 0.0019, 0.3354, 0.0559], ["Se", 0.6683, 0.0019, 0.996], ["Se", 0.6682, 0.0004, 0.1164], ["O", 0.8577, 0.5573, 0.745], ["Hf", 0.5654, 0.3148, 0.366], ["Hf", 0.2711, 0.4376, 0.4605], ["O", 0.7133, 0.1278, 0.4899], ["O", 0.754, 0.7086, 0.3062], ["Hf", 0.544, 0.9256, 0.491], ["O", 0.3047, 0.4269, 0.8352], ["O", 0.2815, 0.3184, 0.5783], ["O", 0.0914, 0.2805, 0.2235], ["O", 0.4122, 0.8489, 0.6223], ["Si", 0.8603, 0.7398, 0.4517], ["O", 0.0466, 0.7915, 0.7174], ["O", 0.38, 0.9101, 0.4526], ["O", 0.169, 0.1289, 0.66], ["O", 0.4952, 0.6607, 0.8041], ["O", 0.4245, 0.905, 0.3602], ["O", 0.4763, 0.7478, 0.5468], ["O", 0.5475, 0.1082, 0.6294], ["Si", 0.1934, 0.9212, 0.7352], ["O", 0.3514, 0.6524, 0.3456], ["O", 0.4505, 0.1338, 0.3922], ["O", 0.8381, 0.0367, 0.867], ["Si", 0.7111, 0.6531, 0.3616], ["O", 0.5013, 0.7437, 0.4519], ["Si", 0.6523, 0.7534, 0.2791], ["O", 0.6464, 0.9836, 0.4185], ["Hf", 0.1064, 0.1555, 0.7404], ["O", 0.4374, 0.358, 0.3358], ["O", 0.904, 0.0323, 0.6279], ["Hf", 0.9282, 0.0294, 0.5024], ["O", 0.5546, 0.6234, 0.3687], ["Si", 0.7759, 0.1282, 0.4345], ["Hf", 0.5259, 0.8125, 0.376], ["O", 0.9107, 0.4089, 0.4795], ["O", 0.9123, 0.5837, 0.6403], ["O", 0.6599, 0.3371, 0.8185], ["Hf", 0.2629, 0.5048, 0.6901], ["O", 0.3035, 0.0119, 0.6939], ["O", 0.0561, 0.1783, 0.8078], ["O", 0.1738, 0.0351, 0.763], ["O", 0.2213, 0.4182, 0.3912], ["Si", 0.9966, 0.1471, 0.864], ["O", 0.8647, 0.3309, 0.7004], ["O", 0.4958, 0.4334, 0.7767], ["O", 0.9649, 0.8793, 0.4777], ["O", 0.1409, 0.7081, 0.519], ["Hf", 0.1586, 0.5321, 0.3611], ["O", 0.7281, 0.8877, 0.5087], ["O", 0.412, 0.5992, 0.6267], ["Hf", 0.8262, 0.2918, 0.5387], ["O", 0.8001, 0.253, 0.4019], ["O", 0.696, 0.3091, 0.3195], ["Hf", 0.6985, 0.1624, 0.6723], ["O", 0.1108, 0.5621, 0.698], ["Hf", 0.0643, 0.1919, 0.6049], ["O", 0.5106, 0.6118, 0.2695], ["O", 0.9769, 0.4525, 0.795], ["Hf", 0.1259, 0.4, 0.8146], ["O", 0.2161, 0.6107, 0.8022], ["O", 0.3744, 0.4136, 0.6881], ["O", 0.5574, 0.5241, 0.8661], ["O", 0.8004, 0.7671, 0.402], ["O", 0.3022, 0.0183, 0.6024], ["Si", 0.3891, 0.7118, 0.5971], ["O", 0.5635, 0.5312, 0.5581], ["Hf", 0.8458, 0.4436, 0.4211], ["O", 0.7969, 0.8054, 0.6786], ["O", 0.6448, 0.3664, 0.4389], ["O", 0.7011, 0.9916, 0.6819], ["Si", 0.0737, 0.3906, 0.2541], ["Si", 0.3695, 0.9728, 0.398], ["O", 0.6468, 0.1681, 0.8865], ["O", 0.8725, 0.5241, 0.2666], ["O", 0.383, 0.6856, 0.7156], ["Hf", 0.3936, 0.5008, 0.3219], ["Hf", 0.5839, 0.6807, 0.5047], ["Hf", 0.1506, 0.7706, 0.4516], ["O", 0.9936, 0.4644, 0.5668], ["O", 0.1639, 0.362, 0.7434], ["O", 0.9234, 0.3283, 0.2786], ["Hf", 0.4002, 0.7539, 0.7811], ["O", 0.8166, 0.2617, 0.614], ["Hf", 0.5215, 0.3667, 0.7146], ["Si", 0.2556, 0.2164, 0.5307], ["O", 0.1969, 0.2528, 0.4826], ["Si", 0.2971, 0.1031, 0.6495], ["O", 0.4605, 0.4917, 0.4723], ["O", 0.9436, 0.661, 0.438], ["Si", 0.8235, 0.9583, 0.6772], ["O", 0.7274, 0.5222, 0.369], ["O", 0.6898, 0.3501, 0.5421], ["O", 0.2437, 0.83, 0.7652], ["O", 0.7315, 0.6347, 0.4849], ["O", 0.6172, 0.2594, 0.7189], ["O", 0.1875, 0.4369, 0.297], ["Si", 0.4614, 0.5108, 0.8188], ["Si", 0.8515, 0.4048, 0.3044], ["Hf", 0.0721, 0.6316, 0.7563], ["O", 0.9075, 0.1122, 0.4436], ["O", 0.772, 0.1741, 0.7845], ["Hf", 0.6916, 0.065, 0.8405], ["O", 0.4016, 0.2357, 0.5186], ["Hf", 0.9702, 0.4448, 0.6433], ["O", 0.2005, 0.5109, 0.5076], ["O", 0.1129, 0.086, 0.5494], ["O", 0.1064, 0.3642, 0.6415], ["Si", 0.1353, 0.5771, 0.5425], ["O", 0.0806, 0.0926, 0.8954], ["O", 0.1002, 0.5241, 0.2239], ["Hf", 0.4566, 0.4452, 0.6182], ["Hf", 0.5806, 0.3998, 0.5041], ["O", 0.9534, 0.4804, 0.3523], ["Hf", 0.7865, 0.3496, 0.7679], ["O", 0.7137, 0.8238, 0.2273], ["O", 0.5243, 0.9213, 0.8156], ["O", 0.9258, 0.0414, 0.7217], ["O", 0.4307, 0.2572, 0.6482], ["O", 0.4704, 0.2527, 0.8887], ["O", 0.949, 0.1866, 0.5464], ["O", 0.6376, 0.5141, 0.6704], ["O", 0.0282, 0.3005, 0.8751], ["O", 0.7382, 0.4251, 0.9062], ["Si", 0.4312, 0.9898, 0.5984], ["O", 0.2067, 0.9084, 0.3989], ["Hf", 0.8443, 0.659, 0.687], ["O", 0.226, 0.6257, 0.5916], ["O", 0.4764, 0.9906, 0.5436], ["Si", 0.6263, 0.2954, 0.8745], ["O", 0.6352, 0.8534, 0.3163], ["O", 0.1597, 0.6251, 0.42], ["H", 0.0293, 0.5467, 0.2274], ["H", 0.7759, 0.9194, 0.2286], ["H", 0.8359, 0.5813, 0.2754], ["H", 0.0523, 0.2542, 0.1916], ["H", 0.1755, 0.1343, 0.8881], ["H", 0.7416, 0.5067, 0.8952], ["H", 0.5555, 0.5832, 0.8905], ["H", 0.4599, 0.3315, 0.8867]]}, "structure_after_r2scan": {"lattice_angstrom": [[11.424, 0.0, 0.0], [-5.712, 9.894, 0.0], [0.0, 0.0, 27.67]], "sites_fractional": [["W", 0.1624, 0.6653, 0.0549], ["Se", 0.8286, 0.332, 0.9947], ["Se", 0.8294, 0.3324, 0.116], ["W", 0.329, 0.9983, 0.0554], ["Se", 0.9945, 0.6644, 0.9947], ["Se", 0.9957, 0.6655, 0.1153], ["W", 0.163, 0.1651, 0.0547], ["Se", 0.8283, 0.8313, 0.9945], ["Se", 0.8299, 0.8326, 0.1155], ["W", 0.3286, 0.4981, 0.0548], ["Se", 0.9945, 0.1655, 0.995], ["Se", 0.9947, 0.1642, 0.1139], ["W", 0.4949, 0.8319, 0.0552], ["Se", 0.162, 0.4985, 0.9943], ["Se", 0.1628, 0.4991, 0.1151], ["W", 0.4948, 0.3317, 0.0555], ["Se", 0.1631, 0.9983, 0.9946], ["Se", 0.1621, 0.9987, 0.1154], ["W", 0.6622, 0.6664, 0.0558], ["Se", 0.3293, 0.3317, 0.9944], ["Se", 0.328, 0.3318, 0.1155], ["W", 0.8272, 0.997, 0.0548], ["Se", 0.496, 0.6656, 0.9948], ["Se", 0.4943, 0.665, 0.1157], ["W", 0.663, 0.1656, 0.0555], ["Se", 0.3288, 0.8323, 0.9946], ["Se", 0.3283, 0.8312, 0.1156], ["W", 0.8283, 0.498, 0.0553], ["Se", 0.4963, 0.1653, 0.9954], ["Se", 0.4957, 0.1652, 0.1159], ["W", 0.9956, 0.8323, 0.0549], ["Se", 0.661, 0.4998, 0.9961], ["Se", 0.6618, 0.4987, 0.116], ["W", 0.9952, 0.333, 0.0549], ["Se", 0.6614, 0.9988, 0.9946], ["Se", 0.6617, 0.9978, 0.1156], ["O", 0.8566, 0.5596, 0.7453], ["Hf", 0.5684, 0.3049, 0.3672], ["Hf", 0.3015, 0.4894, 0.4586], ["O", 0.7116, 0.1218, 0.491], ["O", 0.7528, 0.6998, 0.3089], ["Hf", 0.5426, 0.9164, 0.4931], ["O", 0.3007, 0.4301, 0.8361], ["O", 0.2872, 0.3288, 0.5785], ["O", 0.0928, 0.2903, 0.2188], ["O", 0.4211, 0.8568, 0.624], ["Si", 0.8674, 0.7372, 0.4534], ["O", 0.0446, 0.7937, 0.7167], ["O", 0.3801, 0.9003, 0.4525], ["O", 0.1697, 0.1305, 0.6563], ["O", 0.491, 0.665, 0.8055], ["O", 0.4293, 0.9022, 0.3602], ["O", 0.4816, 0.7486, 0.5499], ["O", 0.5523, 0.1164, 0.6261], ["Si", 0.1914, 0.923, 0.734], ["O", 0.3539, 0.6522, 0.3415], ["O", 0.4458, 0.1247, 0.3937], ["O", 0.8321, 0.0338, 0.8646], ["Si", 0.7098, 0.6447, 0.3641], ["O", 0.4842, 0.7231, 0.4552], ["Si", 0.6521, 0.7429, 0.28], ["O", 0.6441, 0.9696, 0.4207], ["Hf", 0.1079, 0.1626, 0.74], ["O", 0.4457, 0.3505, 0.3356], ["O", 0.9077, 0.0294, 0.622], ["Hf", 0.9265, 0.0289, 0.5031], ["O", 0.5527, 0.6148, 0.3714], ["Si", 0.7703, 0.1185, 0.4356], ["Hf", 0.5252, 0.8043, 0.3754], ["O", 0.917, 0.4078, 0.4787], ["O", 0.9086, 0.5834, 0.6407], ["O", 0.6529, 0.3393, 0.8157], ["Hf", 0.2613, 0.507, 0.6908], ["O", 0.3021, 0.0126, 0.6926], ["O", 0.0501, 0.1776, 0.8062], ["O", 0.1736, 0.0396, 0.7608], ["O", 0.2475, 0.4282, 0.3896], ["Si", 0.9906, 0.1436, 0.8627], ["O", 0.8634, 0.3324, 0.7001], ["O", 0.4916, 0.4381, 0.7779], ["O", 0.9637, 0.88, 0.4788], ["O", 0.1437, 0.712, 0.5208], ["Hf", 0.1671, 0.5267, 0.3587], ["O", 0.7254, 0.8858, 0.5088], ["O", 0.4141, 0.6015, 0.6291], ["Hf", 0.8323, 0.293, 0.5386], ["O", 0.789, 0.2421, 0.4032], ["O", 0.7032, 0.3062, 0.3214], ["Hf", 0.6989, 0.1658, 0.6711], ["O", 0.1086, 0.5635, 0.6986], ["Hf", 0.0704, 0.1977, 0.6035], ["O", 0.5106, 0.6013, 0.2721], ["O", 0.9742, 0.4515, 0.7937], ["Hf", 0.1221, 0.4018, 0.8153], ["O", 0.2107, 0.6137, 0.8038], ["O", 0.3681, 0.4088, 0.6895], ["O", 0.5546, 0.5293, 0.8674], ["O", 0.8012, 0.7588, 0.4041], ["O", 0.3041, 0.0196, 0.6015], ["Si", 0.3937, 0.7165, 0.6002], ["O", 0.5719, 0.5343, 0.5615], ["Hf", 0.8447, 0.4358, 0.4211], ["O", 0.7986, 0.8087, 0.6762], ["O", 0.6443, 0.3596, 0.4401], ["O", 0.7064, 0.9966, 0.6771], ["Si", 0.0808, 0.3919, 0.2555], ["Si", 0.3685, 0.9638, 0.3982], ["O", 0.6455, 0.1744, 0.884], ["O", 0.8758, 0.5271, 0.2699], ["O", 0.3793, 0.6872, 0.7165], ["Hf", 0.3934, 0.4867, 0.3238], ["Hf", 0.5931, 0.6779, 0.5098], ["Hf", 0.1587, 0.7535, 0.4514], ["O", 0.9973, 0.4685, 0.5674], ["O", 0.1626, 0.3672, 0.7441], ["O", 0.928, 0.3308, 0.2775], ["Hf", 0.3945, 0.7558, 0.7821], ["O", 0.8203, 0.2644, 0.6138], ["Hf", 0.5167, 0.3661, 0.717], ["Si", 0.2631, 0.2417, 0.5268], ["O", 0.2206, 0.3007, 0.4814], ["Si", 0.2983, 0.1052, 0.648], ["O", 0.4768, 0.4997, 0.4748], ["O", 0.9506, 0.6575, 0.4391], ["Si", 0.8286, 0.9626, 0.6724], ["O", 0.7281, 0.515, 0.3716], ["O", 0.6942, 0.3491, 0.5426], ["O", 0.2414, 0.8324, 0.7645], ["O", 0.7416, 0.6336, 0.4882], ["O", 0.6163, 0.2618, 0.7175], ["O", 0.187, 0.4149, 0.2996], ["Si", 0.4581, 0.5154, 0.8205], ["Si", 0.8575, 0.4057, 0.3052], ["Hf", 0.069, 0.6334, 0.757], ["O", 0.9053, 0.1073, 0.4436], ["O", 0.7664, 0.1736, 0.7834], ["Hf", 0.687, 0.0664, 0.84], ["O", 0.4036, 0.2444, 0.5173], ["Hf", 0.9701, 0.4474, 0.644], ["O", 0.2182, 0.527, 0.5137], ["O", 0.1203, 0.1057, 0.5428], ["O", 0.1072, 0.3663, 0.6411], ["Si", 0.1419, 0.5843, 0.5463], ["O", 0.073, 0.0859, 0.8927], ["O", 0.1317, 0.5475, 0.2394], ["Hf", 0.4594, 0.4477, 0.6205], ["Hf", 0.5864, 0.4003, 0.5046], ["O", 0.9588, 0.4745, 0.3544], ["Hf", 0.7835, 0.3499, 0.7674], ["O", 0.7129, 0.8091, 0.228], ["O", 0.5192, 0.9259, 0.8142], ["O", 0.9327, 0.0518, 0.7158], ["O", 0.4316, 0.2592, 0.6485], ["O", 0.4701, 0.2601, 0.8879], ["O", 0.9487, 0.1898, 0.5455], ["O", 0.6338, 0.5146, 0.6731], ["O", 0.0226, 0.2968, 0.8743], ["O", 0.7417, 0.4318, 0.9024], ["Si", 0.4336, 0.9928, 0.5978], ["O", 0.2045, 0.8892, 0.3985], ["Hf", 0.8425, 0.6601, 0.6873], ["O", 0.2287, 0.6357, 0.5964], ["O", 0.4714, 0.9847, 0.5426], ["Si", 0.6246, 0.3018, 0.8727], ["O", 0.6358, 0.8443, 0.3173], ["O", 0.1798, 0.6079, 0.4234], ["H", 0.0677, 0.5672, 0.2244], ["H", 0.7788, 0.9035, 0.226], ["H", 0.8391, 0.5841, 0.2789], ["H", 0.0397, 0.2575, 0.1893], ["H", 0.1701, 0.133, 0.8901], ["H", 0.7396, 0.5132, 0.8952], ["H", 0.5569, 0.5902, 0.892], ["H", 0.4604, 0.3394, 0.8894]]}, "definitions": "The barrier for holes is the channel's valence edge less the insulator's, and that for electrons is the insulator's conduction edge less the channel's. By our own rule, the glass's valence edge passes over one filled level for every 20 anions, which in oxides usually puts it 0.2 to 0.7 eV under the highest, and with nitrogen can put it further. Its conduction edge passes over up to as many empty levels that are spread over fewer than ten atoms.", "run_times": ["r²SCAN and HSE06 on the channel in our DFT code, 2 runs (3 to 12 atoms): 24 to 45 s each on 16 vCPUs (AMD EPYC, Intel Xeon).", "melt, quench and vibrations of the glass with PET-MAD, 6 runs (105 atoms): 1,187 to 1,259 s each on 4 vCPUs (Intel Xeon).", "r²SCAN relaxation of the glass in our DFT code, 6 runs (105 atoms): 178 to 429 s each on 16 vCPUs (AMD EPYC, Intel Xeon).", "levels of the glass in our DFT code, once with HSE06 and twice with dielectric-dependent PBE0, 6 runs (105 atoms): 356 to 573 s each on 16 vCPUs (AMD EPYC, Intel Xeon).", "melt and quench of the film with PET-MAD, 16 runs (138 atoms): 2,014 to 2,903 s each on 4 vCPUs (AMD EPYC).", "relaxation of the sheet on the film with PET-MAD and D3, 16 runs (174 atoms): 457 to 804 s each on 4 vCPUs (AMD EPYC).", "r²SCAN+rVV10 relaxation of the stack in our DFT code, 16 runs (174 atoms): 129 to 276 s each on 16 vCPUs (AMD EPYC, Intel Xeon)."]}